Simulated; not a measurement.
{"series": "ZrCp2Cl2* → ZrCp2Cl* + Cl* (Cp is cyclopentadienyl, C5H5), on the clean faces of conductors", "what_changes": "the face", "about": "These values are gathered from the members' own records, and the series may have further members that aren't given here. A pair of members is compared in the methods that have both. The methods disagree on it if two put it in opposite orders, each by more than any stated margin, and it's otherwise too close to tell if one is within that margin. Signs are counted likewise. A percentage is null where the mean size is within the margin. Agreement between methods doesn't show that they're right.", "quantities": [{"quantity": "the reaction's energy, in eV", "methods_and_checks": ["Plane-wave PAW DFT. rev-vdW-DF2 made the structures and vibrations, from starts that learned potentials proposed, and r²SCAN+rVV10, optB88-vdW and RPBE are single points on those structures. optB88-vdW is close kin to rev-vdW-DF2, so their agreement shows little, and RPBE has no dispersion, so it binds large fragments too weakly. A star marks what is adsorbed. Each fragment is alone in its cell on a clean face, where a film that grows is crowded and rough. Energies are electronic, with no zero-point energy unless they say so. Against 9 binding energies of H, O and small molecules on Ru, Rh and Ir, derived from measurements, the mean absolute error was 0.33 eV (29% of the mean size) in rev-vdW-DF2, 0.49 (43%) in r²SCAN+rVV10, 0.33 (29%) in optB88-vdW and 0.29 (25%) in RPBE. In rev-vdW-DF2, all of them were too strong. RPBE's error is mostly that of NH₃ and two alkanes, which it binds too weakly or not at all. In rev-vdW-DF2, 7 differences between them of over 0.2 eV (0.61 on average) were 25% off, and 100% had the right sign. So rev-vdW-DF2 missed our pass mark (0.2 eV and 25%, with differences under 50% off and 85% right in sign). Trends between faces are barely tested. No measured case had a halogen, a precursor or a large ligand, or was on Mo or a compound. In all 26 whole reactions that were checked against tabulated enthalpies (of metal halides, carbonyls and RuO₄), all four methods put the way from the gaseous precursor to the film too far uphill, by a mean 1.6 to 1.9 eV a molecule (47% to 57% of the mean size). Their spread doesn't show this error, and how it's shared among the steps is unknown."], "members": [{"member": "D0₂₃-ZrAl₃(110)", "note": "ZrCp2Cl2* is taken as it lands from the gas, with no full bond from its Zr to the slab. A form with one may be much lower, and may be the one in which it lands on another face.", "rev-vdW-DF2": -0.54, "r²SCAN+rVV10": -0.48, "optB88-vdW": -0.5, "RPBE": -0.3}, {"member": "ZrSi₂(021)", "rev-vdW-DF2": -0.37, "r²SCAN+rVV10": -0.43, "optB88-vdW": -0.28, "RPBE": -0.51}], "agreement": {"margin": 0.05, "all methods but RPBE": {"on_each_member's_sign": {"agree": 2, "disagree": 0}, "on_each_pair's_order": {"agree": 0, "disagree": 0, "too_close_to_tell": 1}}, "all methods": {"on_each_member's_sign": {"agree": 2, "disagree": 0}, "on_each_pair's_order": {"agree": 0, "disagree": 1}}, "r²SCAN+rVV10 against rev-vdW-DF2": {"on_each_member's_sign": {"agree": 2, "disagree": 0}, "on_each_pair's_order": {"agree": 0, "disagree": 0, "too_close_to_tell": 1}, "mean_difference": 0.0, "mean_absolute_difference_as_percent_of_the_mean_size": 13.2, "mean_absolute_difference_in_changes_between_members_as_percent_of_their_mean_size": 70.6}, "optB88-vdW against rev-vdW-DF2": {"on_each_member's_sign": {"agree": 2, "disagree": 0}, "on_each_pair's_order": {"agree": 1, "disagree": 0}, "mean_difference": 0.065, "mean_absolute_difference_as_percent_of_the_mean_size": 14.3, "mean_absolute_difference_in_changes_between_members_as_percent_of_their_mean_size": 29.4}, "RPBE against rev-vdW-DF2": {"on_each_member's_sign": {"agree": 2, "disagree": 0}, "on_each_pair's_order": {"agree": 0, "disagree": 1}, "mean_difference": 0.05, "mean_absolute_difference_as_percent_of_the_mean_size": 41.8, "mean_absolute_difference_in_changes_between_members_as_percent_of_their_mean_size": 223.5}}}, {"quantity": "the barrier, as the rise from the reactants to the highest of them, the top and the products, in eV", "methods_and_checks": ["Plane-wave PAW DFT. rev-vdW-DF2 made the structures and vibrations, from starts that learned potentials proposed, and r²SCAN+rVV10, optB88-vdW and RPBE are single points on those structures. optB88-vdW is close kin to rev-vdW-DF2, so their agreement shows little, and RPBE has no dispersion, so it binds large fragments too weakly. A star marks what is adsorbed. Each fragment is alone in its cell on a clean face, where a film that grows is crowded and rough. Energies are electronic, with no zero-point energy unless they say so. Against 15 barriers of small molecules on Ru, Rh, Ir and NiAl, derived from measurements (three are those of functionals that match molecular beams, one of them RPBE), the mean absolute error was 0.41 eV (46% of the mean size) in rev-vdW-DF2, 0.50 (55%) in r²SCAN+rVV10, 0.35 (39%) in optB88-vdW and 0.16 (18%) in RPBE. On average rev-vdW-DF2 put the 7 from the gas 0.56 eV (77%) too low, the 5 splittings on the surface 0.29 eV (31%) too low and the 3 recombinations 0.28 eV (22%) too high. In rev-vdW-DF2, 29 differences between them of over 0.2 eV (0.87 on average) were 58% off, and 86% had the right sign. So rev-vdW-DF2 missed our pass mark (0.2 eV and 25%, with differences under 50% off and 85% right in sign). RPBE met it. Trends between faces are barely tested. No measured case had a halogen, a precursor or a large ligand, or was on Mo or a silicide. In all 26 whole reactions that were checked against tabulated enthalpies (of metal halides, carbonyls and RuO₄), all four methods put the way from the gaseous precursor to the film too far uphill, by a mean 1.6 to 1.9 eV a molecule (47% to 57% of the mean size). Their spread doesn't show this error, and how it's shared among the steps is unknown."], "members": [{"member": "D0₂₃-ZrAl₃(110)", "note": "ZrCp2Cl2* is taken as it lands from the gas, with no full bond from its Zr to the slab. A form with one may be much lower, and may be the one in which it lands on another face. ", "r²SCAN+rVV10": 0.43, "optB88-vdW": 0.43, "RPBE": 0.84}, {"member": "ZrSi₂(021)", "rev-vdW-DF2": 0.3, "r²SCAN+rVV10": 0.34, "optB88-vdW": 0.33, "RPBE": 0.45}]}]}